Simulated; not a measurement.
{"formula": "K2SO4", "space_group": "Pnma", "property": "the elastic constants, and the bulk, shear and Young's moduli", "method": {"name": "small strains, starting from the crystal as relaxed in RPBE", "program": "our DFT code", "run_in": "RPBE", "as_run": ["Our DFT code strained the relaxed crystal, in RPBE."], "in_general": "The cell is strained slightly along each independent direction, its atoms are relaxed, and the elastic constants are read from the stresses, in the ground state's own method and magnetic order. The moduli are Hill's means for a dense polycrystal at 0 K. They say how a perfect crystal gives at first, and nothing of when it yields or breaks. Our DFT code, VASP or ABINIT gives the forces and stresses, and our own scripts fit the constants to them. Outside our DFT code they also relax the atoms, and they correct VASP's stress for its cutoff."}, "notes": ["Our DFT code strained the relaxed crystal, in RPBE."], "values": {"bulk_modulus_in_GPa": 17, "shear_modulus_in_GPa": 9, "Young's_modulus_in_GPa": 24}, "structure": {"cell": {"a": 7.855, "b": 6.039, "c": 10.633}, "sites": [["K", "4c", -0.0048, 0.25, 0.1984], ["K", "4c", 0.3242, 0.25, 0.9204], ["S", "4c", 0.2724, 0.25, 0.587], ["O", "4c", 0.1908, 0.25, 0.4578], ["O", "4c", 0.4624, 0.25, 0.5749], ["O", "8d", 0.2153, 0.0457, 0.6572]], "relaxed_in": "RPBE", "starting_structure": "a measured one from the Crystallography Open Database"}, "notes_on_the_results": {"notes": ["Elastic constants in GPa (atoms relaxed under strains of about 1%, x along a and y in the plane of a and b): C₁₁ = 32.1, C₁₂ = 12.7, C₁₃ = 8.7, C₂₂ = 35.3, C₂₃ = 14.0, C₃₃ = 23.1, C₄₄ = 6.4, C₅₅ = 11.0, C₆₆ = 13.5.", "A polycrystal, by Hill's mean: bulk modulus 17.4 GPa, shear modulus 9.5 GPa, Young's modulus 24.0 GPa, Poisson's ratio 0.27."]}, "run_times": {"this_calculation": ["Our DFT code, RPBE relaxation in a fixed cell for the elastic constants, 7 runs (28 atoms, 54 k-points): from 9 s (3 steps) to 1.7 min (10 steps) on 16 vCPUs, summing to 6.7 min."]}}